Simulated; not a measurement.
{"formula": "KNaNpO3", "space_group": "P2_1/m", "property": "magnetic ground state among collinear orders", "method": {"name": "r²SCAN+U (U = 1 eV on Np)", "program": "dft", "known_error": "Our tests don't give its error for the magnetic order of a compound of Np or Pu, and it can choose the wrong order, or give one to a crystal that really has none."}, "notes": ["The moments are spins alone, and a site's is that within a sphere whose radius is about 0.4 of its atom's shortest bond.", "A label such as O1 counts that element's sites, in the structure's order.", "The values with spin–orbit coupling rest on a further run, with no atom moved and the spins started along c. All the others leave it out. A small change in an actinide's spin doesn't show that the coupling matters little.", "The moments on neptunium are the spins alone, without the orbital moment, which opposes the spin and is usually as large or larger. The real moments on neptunium, and their order, may be quite different, or they may vanish."], "caution": "Some of these results are doubtful; see the notes after them.", "structure": {"cell": {"a": 6.603, "b": 3.53, "c": 8.479, "beta": 90.93}, "sites": [["K", "2e", 0.065, 0.25, 0.3248], ["Na", "2e", 0.7305, 0.25, 0.0106], ["Np", "2e", 0.4319, 0.25, 0.6807], ["O", "2e", 0.1725, 0.25, 0.8157], ["O", "2e", 0.4291, 0.25, 0.1862], ["O", "2e", 0.6804, 0.25, 0.4837]], "relaxed_in": "r²SCAN+U (U = 1 eV on Np)", "starting_structure": "a calculated one from the Alexandria database"}, "values": {"magnetic_order": "ferromagnetic", "kind_of_order_is_decided_in_this_method": false, "net_moment_μB_per_formula_unit": 3.0, "magnetisation_T": 0.35, "site_moments_μB": {"Np": 2.47, "O1": -0.03}, "with_spin_orbit": {"sizes_of_spin_moments_μB": {"Np": 2.34}, "net_spin_moment_μB_per_formula_unit": 2.86}, "without_it_on_the_same_k_points": {"sizes_of_spin_moments_μB": {"Np": 2.47}, "net_spin_moment_μB_per_formula_unit": 3.0}, "list_of_orders": [{"order": "spins opposed in none of the Np–Np pairs at 3.53 Å, none at 3.66 Å, none at 5.75 Å and all at 6.60 Å", "energy_meV_per_magnetic_atom": -0.4}, {"order": "spins opposed in none of the Np–Np pairs at 3.53 Å, none at 3.66 Å, all at 5.75 Å and all at 6.60 Å", "energy_meV_per_magnetic_atom": -0.3}, {"order": "spins opposed in none of the Np–Np pairs at 3.53 Å, none at 3.66 Å, all at 5.75 Å and none at 6.60 Å", "energy_meV_per_magnetic_atom": -0.3}, {"order": "parallel spins", "energy_meV_per_magnetic_atom": 0}, {"order": "spins opposed in all of the Np–Np pairs at 3.53 Å, half at 3.66 Å, half at 5.75 Å and all at 6.60 Å", "energy_meV_per_magnetic_atom": 0.4}]}, "ground_state": {"method": "r²SCAN+U", "program": "dft", "energy_above_hull_meV_per_atom": 69}, "notes_on_the_results": {"notes": ["By their coarse meshes of k-points, the list's energies can be several meV off.", "The magnetic order is undecided, since the lowest states are too close to rank with confidence. One of them has opposed spins and no net moment, and the values are for another.", "This is the lowest state found from 12 collinear starts. The list's distances and energies, per Np, are from rougher runs with fewer k-points, on the structure relaxed from parallel spins. With the full k-points, and relaxed only where that promised a gain, the best other state lies within 0.1 meV per Np of it. In the rougher runs, an opposed order at +0.6 meV per Np has a gap in r²SCAN+U that is 0.29 eV wider than parallel spins'. The list leaves out further states, from +0.6 up.", "The electrons with a U may settle in several states, and this is the lowest that a search found in this cell."]}}